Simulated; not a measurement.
{"formula": "CsRbGeO2Se", "space_group": "C2/m", "property": "refractive index and optical absorption", "method": {"name": "r²SCAN+rVV10 by independent particles, moved to HSE06's gap, without excitons, local fields, phonons or spin–orbit coupling", "program": "dft", "known_error": "In our tests on 54 crystals with direct gaps over 1.2 eV, it missed the refractive index measured below the gap by 3% on average, while Abbe numbers were about a quarter too high, and absorption near the edge was often only half the measured."}, "notes": ["The onsets share the error of HSE06's gap. In our tests on 150 semiconductors to which it gave 1 to 4 eV, HSE06 missed the measured gap by 0.3 eV on average, and was up to about 1 eV too narrow in ionic ones.", "The remaining notes are on the crystal's structure and ground state.", "The gap in r²SCAN+rVV10 is typically 20 to 30% too narrow, by our tests."], "structure": {"cell": {"a": 13.163, "b": 6.822, "c": 8.582, "beta": 124.9}, "sites": [["Cs", "4i", 0.098, 0, 0.3095], ["Rb", "4i", 0.3666, 0, 0.2661], ["Ge", "4i", 0.392, 0, 0.8272], ["O", "4g", 0, 0.3148, 0], ["O", "4i", 0.3875, 0, 0.6235], ["Se", "4i", 0.2042, 0, 0.7881]], "relaxed_in": "r²SCAN+rVV10", "starting_structure": "a calculated one from the Open Quantum Materials Database"}, "values": {"refractive_index_at_long_wavelengths": 1.81, "electronic_permittivity": 3.27, "refractive_index_at_589_nm": 1.85, "refractive_index_at_589_nm_by_polarisation": {"along b": 1.76, "nearly perpendicular to the ab plane": 1.82, "at 7° from a": 1.97}, "birefringence_at_long_wavelengths": 0.186, "birefringence_at_589_nm": 0.212, "abbe_number": 26, "onset_of_direct_absorption_at_1_per_μm_eV": 4.06, "onset_above_band_gap_eV": 0.22, "onset_of_direct_absorption_at_10_per_μm_eV": 5.25, "direct_absorption_at_589_nm_per_μm": 0, "efficiency_of_an_ideal_solar_cell_0.5_μm_thick_by_direct_absorption_percent": 0.1}, "ground_state": {"method": "r²SCAN+rVV10", "program": "dft", "energy_above_hull_meV_per_atom": 49, "magnetic_order": "none"}, "notes_on_the_results": {"notes": ["Every transition is moved up by 0.69 eV, which makes the least direct gap 3.85 eV, as in HSE06. The band gap in HSE06 is 3.83 eV, and without phonons nothing is absorbed between the two.", "The transition across r²SCAN+rVV10's least direct gap, at Γ, is weak: its Kane energy 2|p|²/m is 0.88 eV, as a mean over polarisations. The first transition at that point whose mean Kane energy is 1 eV or more lies 0.83 eV higher.", "Some polarisation reaches 1 per μm at 3.87 eV, and at 4.67 eV all of them do, a spread of 0.80 eV. The first polarisation lies nearly perpendicular to the ab plane and the last along a, 80° apart.", "Up to 11 eV, the mean ε₂, smoothed by 0.1 eV, has peaks of 4.4 at 6.3 eV, 3.2 at 7.0 eV and 3.9 at 7.9 eV."]}, "run_times": {"this_property": ["HSE06 single point with band energies (12 atoms, 3×3×3 k-mesh, bands at 7 k-points): 27 s on 16 vCPUs (Intel Xeon).", "r²SCAN+rVV10 single point with independent-particle optics (12 atoms, 60 k-points, 118 bands, k·p interpolation between the k-points): 53 s on 4 vCPUs (Intel Xeon).", "r²SCAN+rVV10 single point with independent-particle optics (12 atoms, 60 k-points, 1 k-point for the optics, 26 empty bands): 41 s on 4 vCPUs (Intel Xeon).", "Together these used 13 vCPU-minutes."]}}